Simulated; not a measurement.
{"formula": "C4H8ClN5", "space_group": "P-1", "property": "orbital make-up of the electronic states", "method": {"name": "r²SCAN+rVV10, with Löwdin's projections of the states", "program": "our DFT code", "known_error": "In our tests on 61 crystals, our DFT code and VASP agreed within 0.05 eV on a centre and 1 point on a share nine times in ten, but another choice of orbitals often changes a share by 10 to 60% of itself, and typically moves a centre by 0.1 eV, or by 0.3 for an early metal's d and 0.7 for a metal's p."}, "notes": ["Our DFT code projects the states on free atoms' orbitals, made orthogonal by Löwdin's method, and our own script averages over energy, so counts and shares are approximate.", "A shell's centre is the mean energy of the middle 80% of its filled states, over all its element's atoms, and its marks are the means around their 10% and 90% points. Its count includes its share of the bonds, so a formally empty shell has one too.", "Energies are from the valence-band top, and states are counted down to −12 eV. A shell may have gaps between its marks, so its centre is a mean and needn't be a level. Weight in a distant band can pull a mark far out, and the centre too.", "The shares of the highest filled and the lowest empty state are means over any states that are degenerate with them. Those within 0.3 eV can differ, since a flatter band nearby can outweigh that state.", "The rest of the states lies in shells that aren't named, such as most elements' outer s, or in no orbital, as between the atoms.", "The remaining notes are on the crystal's structure and ground state.", "In a crystal of molecules, the gap in r²SCAN+rVV10 was typically 35 to 45% narrower than by G₀W₀ in our tests."], "caution": "Some of these results are doubtful; see the notes after them.", "structure": {"cell": {"a": 5.274, "b": 7.901, "c": 9.35, "alpha": 67.73, "beta": 77.37, "gamma": 69.88}, "sites": [["C", "2i", 0.0231, 0.3649, 0.3382], ["C", "2i", 0.0372, 0.9474, 0.8532], ["C", "2i", 0.0817, 0.8527, 0.7375], ["C", "2i", 0.2888, 0.789, 0.5157], ["H", "2i", 0.0641, 0.0896, 0.7978], ["H", "2i", 0.1631, 0.0442, 0.0828], ["H", "2i", 0.151, 0.5489, 0.3888], ["H", "2i", 0.1878, 0.2986, 0.1329], ["H", "2i", 0.1909, 0.8618, 0.9355], ["H", "2i", 0.2971, 0.514, 0.2122], ["H", "2i", 0.4365, 0.0785, 0.6179], ["H", "2i", 0.5016, 0.7642, 0.3085], ["N", "2i", 0.0621, 0.2697, 0.2364], ["N", "2i", 0.1516, 0.6659, 0.5346], ["N", "2i", 0.1649, 0.4842, 0.3095], ["N", "2i", 0.2583, 0.8858, 0.6156], ["N", "2i", 0.4659, 0.8257, 0.392], ["Cl", "2i", 0.4028, 0.3261, 0.9141]], "relaxed_in": "r²SCAN+rVV10", "starting_structure": "a measured one from the Crystallography Open Database"}, "values": {"filled_shells": {"C 2p": {"electrons_per_atom": 2.3, "centre_eV": -5.59, "lower_mark_eV": -9.7, "upper_mark_eV": -3.2}, "H 1s": {"electrons_per_atom": 0.6, "centre_eV": -6.34, "lower_mark_eV": -10.4, "upper_mark_eV": -3.3}, "N 2p": {"electrons_per_atom": 3.9, "centre_eV": -4.82, "lower_mark_eV": -10.1, "upper_mark_eV": -0.7}, "Cl 3p": {"electrons_per_atom": 5.7, "centre_eV": -0.33, "lower_mark_eV": -0.9, "upper_mark_eV": -0.1}}, "shares_within_0.3_eV_of_the_valence_band_top_percent": {"Cl 3p": 86, "N 2p": 10, "C 2p": 2, "the rest": 1}, "shares_within_0.3_eV_of_the_conduction_band_bottom_percent": {"C 2p": 55, "N 2p": 34, "H 1s": 6, "the rest": 5}, "shares_of_the_highest_filled_state_percent": {"Cl 3p": 82, "N 2p": 16, "C 2p": 2, "the rest": 1}, "shares_of_the_lowest_empty_state_percent": {"C 2p": 53, "N 2p": 34, "H 1s": 6, "Cl 3p": 1, "the rest": 6}}, "ground_state": {"method": "r²SCAN+rVV10", "program": "our DFT code", "energy_above_hull_meV_per_atom": 69, "magnetic_order": "none"}, "notes_on_the_results": {"notes": ["What a shell has below the lowest energy that is counted, as in the 2s bands of N, O and F, is left out, so its count can be short. That limit may run through a band here, so the marks and centres of H 1s and N 2p may depend on it.", "The remaining notes are on the crystal's structure and ground state.", "Its volume ends 5% smaller and its cell's a ends 7% shorter than in the measured structure from which it began. The calculation leaves out thermal and zero-point expansion."]}, "run_times": {"this_property": ["Our DFT code, r²SCAN+rVV10 single point with density of states (36 atoms, 72 k-points, 672-point k-mesh for the density of states): 2.0 min on 16 vCPUs (Intel Xeon)."]}}